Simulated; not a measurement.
{"formula": "RbTl3Np2Se6", "space_group": "C2/m", "property": "effective masses", "method": {"name": "r²SCAN+rVV10 without spin–orbit coupling or phonons, as the bare bands' conductivity masses, averaged over each edge's carriers at 300 K", "program": "The DFT code and BoltzTraP2 26.3.1", "known_error": "We have no test on magnets or on bands as narrow as its electrons', whose masses depend strongly on the functional, and whose real carriers often hop as small polarons."}, "notes": ["A carrier's mass is the harmonic mean over directions.", "The distance to the next band is the least at one k-point, among the states within 0.1 eV of the edge.", "The moments are held in their order, which a real crystal may have lost at 300 K. Another order, even of nearly the same energy, can halve or double a heavy mass.", "Values are capped at 50 mₑ. A heavier mass is only rough, and the interpolation's noise can make it far too light.", "In reality an actinide's 5f bands are much changed by spin–orbit coupling and by correlation, which are left out, so the figures for any edge that is made of them are only a rough guide.", "The remaining notes are on the crystal's structure and ground state.", "A partly filled 5f shell has several states in r²SCAN, and a calculation can end in one that is up to 0.1 eV per atom above the lowest, with another gap and another ranking of the magnetic orders.", "The ground state's moments on neptunium are the spins alone, without the orbital moments that spin–orbit coupling brings. The real moments on neptunium, and their order, may be quite different, or they may vanish.", "r²SCAN puts the filled 5f levels of neptunium too high and the empty ones too low, so the real gap may be much wider than r²SCAN's.", "With spin–orbit coupling a gap in r²SCAN+rVV10 is usually too narrow, so it needn't be nearer the real one than the gap without.", "r²SCAN+rVV10 can choose the wrong magnetic order, or give one to a crystal that really has none."], "caution": "Some of these results are doubtful; see the notes after them.", "structure": {"cell": {"a": 19.61, "b": 4.278, "c": 9.118, "beta": 102.88}, "sites": [["Rb", "2a", 0, 0, 0], ["Tl", "2c", 0, 0, 0.5], ["Tl", "4i", 0.3435, 0, 0.1685], ["Np", "4i", 0.3257, 0, 0.6653], ["Se", "4i", 0.176, 0, 0.557], ["Se", "4i", 0.1834, 0, 0.1298], ["Se", "4i", 0.4643, 0, 0.7205]], "relaxed_in": "r²SCAN+rVV10", "starting_structure": "a calculated one from the Alexandria database"}, "values": {"electron_mass_mₑ": 15, "electron_masses_by_direction_mₑ": {"along b": 7.2, "at 3° from a": 26, "at 3° from the normal to the ab plane": "over 50"}, "electron_density_of_states_mass_mₑ": 14, "effective_density_of_conduction_states_at_300_K_per_cm3": 1.3e+21, "distance_to_the_next_conduction_band_of_its_spin_eV": 0.0, "hole_mass_mₑ": 1.3, "hole_masses_by_direction_mₑ": {"at 14° from the normal to the bc plane": 2.6, "across that direction": 1.1}, "hole_density_of_states_mass_mₑ": 1.1, "effective_density_of_valence_states_at_300_K_per_cm3": 3e+19, "distance_to_the_next_valence_band_of_its_spin_eV": 0.1}, "ground_state": {"method": "r²SCAN+rVV10", "program": "dft", "energy_above_hull_meV_per_atom": 49, "magnetic_order": "antiferromagnetic"}, "notes_on_the_results": {"notes": ["Electrons: 7.17 mₑ along b, 26.3 at 3° from a and 62 at 3° from the normal to the ab plane, with a harmonic mean of 15.5. Their density-of-states mass, with all bands and valleys, is 13.8 mₑ. At the edge's own wavevector, the next band of its spin lies 0.03 eV higher. Among the states within 0.1 eV of the edge, that vertical distance falls to zero.", "The gap of these bands, 0.45 eV, is well under HSE06's, 1.03, so their edges may be other states than the real ones, or have other shapes.", "The magnetic cell is twice as large as the crystal's primitive cell. That folds the bands, so the next band can be the same one, brought from another wavevector.", "The remaining notes are on the crystal's structure and ground state.", "The ground state's band edges weren't searched for again with spin–orbit coupling, so its gap with that may be too wide."]}, "run_times": {"this_property": ["r²SCAN+rVV10 single point with band energies, 6 runs (24 atoms, 60 k-points, spin-polarised): from 4.2 min (bands at 28 k-points) to 20 min (bands at 320 k-points) on 16 vCPUs (Intel Xeon), summing to 65 min.", "BoltzTraP2, band interpolation and Boltzmann transport (24 atoms, 16 bands, 398 irreducible k-points): 6 s on 4 vCPUs (AMD EPYC).", "Together these used 17 vCPU-hours."]}}